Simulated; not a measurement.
{"formula": "CaCo2Ga", "space_group": "P6_3/mmc", "property": "optical response and colour of a metal", "method": {"name": "r²SCAN", "program": "dft", "known_error": "In our tests on 21 metals, its reflectance near 633 nm missed the measured one by 4 percentage points in the median, but by 19 to 28 in copper, TiN and AuAl₂, and in an earlier test by 38 in VN."}, "notes": ["The spectrum is that of independent particles, without local fields or spin–orbit coupling. The free electrons' damping isn't calculated, but taken as 0.1 eV. The transitions between bands are smeared by 0.1 eV, and their lifetimes, which would smooth peaks and dips, are left out.", "A reflectance is a flat surface's at normal incidence, and the colour is that of its mirror reflection in daylight. They and ε are means over polarisations. The film is free-standing and has that mean ε, and the sunlight is AM1.5G. The sphere is far smaller than the wavelength, and a value for a range is a mean over photon energy. The dip is the lowest clear local minimum from 390 to 750 nm, and its place is only rough.", "These are the figures of the magnetic order that is given, and can change much with that order. The plasma energy and colour can be far off if the moments are false.", "The lowest plasmon is taken as the first energy at which ε₁ rises through zero with an ε₂ under 2, or under 5 if that zero is sharp. The strongest peak of energy loss can lie far higher. Over 8 eV ε₁ often grazes zero, so the plasmon can be many eV wide, and another zero could have counted. Its energy hasn't been tested against measurement.", "The remaining notes are on the crystal's structure and ground state.", "r²SCAN puts the magnetic metals Cr, Fe and Co too low in energy beside many of their compounds, so one that has been made can seem unstable, most of all where that element is among its competing phases.", "r²SCAN can give a metal moments that are too large, or that the real one lacks, and can choose the wrong order."], "caution": "The crystal's structure or ground state is in some doubt; see the notes after the results.", "values": {"unscreened_plasma_energy_of_free_electrons_eV": 4.76, "least_unscreened_plasma_energy_over_polarisations_eV": 1.06, "polarisation_of_plasmon_and_onset": "across c", "lowest_plasmon_eV": 12.73, "interband_onset_eV": null, "reflectance_percent": {"450 nm": 50, "550 nm": 48, "633 nm": 50, "650 nm": 53}, "permittivity_at_633_nm": {"ε1": -2.7, "ε2": 12}, "dip_in_reflectance": {"wavelength_nm": 490, "reflectance_percent": 46}, "interband_ε2": {"0.5 eV": 2.0, "0.75 eV": 6.2, "1 eV": 11, "1.25 eV": 21, "1.5 eV": 22, "2 eV": 11, "3 eV": 9.2, "5 eV": 4.6}, "plasmonic_quality_−ε1/ε2_at_633_nm": 0.23, "colour_CIELAB": {"L*": 74, "a*": 2, "b*": -1, "C*": 3}, "sunlight_absorbed_by_an_opaque_piece_percent": 45, "daylight_through_a_10_nm_film_percent": 35, "width_of_hyperbolic_range_eV": 0.64, "absorption_of_a_small_sphere_in_water_um2_per_um3": {"400 to 700 nm": 22, "700 to 1350 nm": 6.1}, "mean_interband_ε2_from_800_to_2500_nm": 13}, "structure": {"cell": {"a": 4.133, "c": 10.177}, "sites": [["Ca", "2c", "1/3", "2/3", 0.25], ["Co", "4f", "1/3", "2/3", 0.5194], ["Ga", "2a", 0, 0, 0]], "relaxed_in": "r²SCAN", "starting_structure": "a calculated one from the Alexandria database"}, "ground_state": {"method": "r²SCAN", "program": "dft", "energy_above_hull_meV_per_atom": 105, "magnetic_order": "antiferromagnetic", "kind_of_order_is_decided_in_this_method": false}, "notes_on_the_results": {"notes": ["The free electrons' plasma energy is 4.76 eV (5.8 across c and 1.1 along c). The plasmon is given for light polarised across c, where the crystal conducts best. That polarisation's ε₁ first rises through zero at 5.98 eV, but with an ε₂ of 3.2 that is too damped to count as a plasmon. With such a loss a zero counts only if its width is under a fifth of its energy, and this one's width is 1.64 eV. The lowest zero that is sharp, or has little loss, is the plasmon at 12.73 eV.", "Up to 8 eV, the mean ε₂ of the transitions between bands has local peaks of 22 at 1.5 eV, 5.2 at 5.2 eV and 5.2 at 7.6 eV. For light polarised across c, the ε₂ of the transitions between bands is already over 1 at 0.3 eV, the lowest energy that is looked at, so no onset is given. A clear window, in which it stays under 1 just above the plasmon, is looked for only where the plasmon lies under 5 eV.", "At 633 nm, depending on the polarisation, it reflects 53% across c and 45% along c, a contrast of 8 points.", "Between 0.5 and 5 eV, a small sphere of it in water absorbs with its most prominent peak at 4.28 eV, where its cross-section for each volume is 94 μm² per μm³ and ε is −2.4 + 3.5i for the polarisation that absorbs most. The sphere's plasmon needs ε₁ near −3.5 and a small ε₂.", "From 0.3 eV, the lowest energy that is looked at, to 0.94 eV the crystal is hyperbolic: ε₁ is negative for one polarisation and positive for another, and in both larger in size than ε₂. The loss matters least at 0.55 eV, where ε is −92 + 22i across c and 21 + 2.8i along c. Its upper end is set by the negative ε₁, and just beyond it ε is −13 + 13i across c.", "The remaining notes are on the crystal's structure and ground state.", "The magnetic order is undecided, since the lowest states are too close to rank with confidence."]}, "run_times": {"this_property": ["r²SCAN single point with independent-particle optics (8 atoms, 720 k-points, 133 bands, k·p interpolation between the k-points, spin-polarised): 44 s on 16 vCPUs (AMD EPYC)."]}}